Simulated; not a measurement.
{"formula": "Ba2CeScO6", "space_group": "I4/m", "property": "band gap", "method": {"name": "HSE06, without phonons or spin–orbit coupling", "program": "dft", "known_error": "In our tests HSE06 and r²SCAN disagreed on which magnets are half-metals, as on Co₂MnSi and Co₂FeSi, and we have no test of one spin's gap against measurement."}, "notes": ["HSE06 exaggerates a metal's splitting of the spins, and can make a half-metal of one that really has no such gap, or no moments.", "The calculation keeps the crystal's symmetry, so it could miss a gap that needs orbitals or charges to order, or atoms to pair.", "The remaining notes are on the crystal's structure and ground state.", "r²SCAN leaves the 4f electron of trivalent Ce at the Fermi level, which can make an insulator a metal. A partly filled 4f shell has several states in r²SCAN, and a calculation can end in one that is up to 0.1 eV per atom above the lowest.", "Without a U, r²SCAN can turn an insulating oxide or halide with moments into a metal.", "r²SCAN can give a metal moments that are too large, or that the real one lacks, and can choose the wrong order."], "structure": {"cell": {"a": 6.04, "c": 8.622}, "sites": [["Ba", "4d", 0, 0.5, 0.25], ["Ce", "2a", 0, 0, 0], ["Sc", "2b", 0, 0, 0.5], ["O", "4e", 0, 0, 0.2562], ["O", "8h", 0.2189, 0.2946, 0]], "relaxed_in": "r²SCAN", "starting_structure": "a calculated one from the Alexandria database"}, "values": {"band_gap_eV": 0.0, "gap_of_one_spin_eV": 4.54, "sizes_of_the_largest_moments_within_atomic_spheres_μB": {"O": 0.24}}, "ground_state": {"method": "r²SCAN", "program": "dft", "energy_above_hull_meV_per_atom": 72, "band_gap_eV": 0.0, "magnetic_order": "ferromagnetic"}, "notes_on_the_results": {"notes": ["It is a half-metal in HSE06: the majority spin has a gap of 4.54 eV, with the Fermi level about 0.2 eV above the gap's lower edge.", "In r²SCAN it is a half-metal too."]}, "run_times": {"this_property": ["HSE06 single point with band energies (10 atoms, 5×5×5 k-mesh, bands at 8 k-points, spin-polarised): 8.7 min on 16 vCPUs (Intel Xeon).", "PBEsol+U single point (10 atoms, 16 k-points, spin-polarised): 6 s on 4 vCPUs (Intel Xeon).", "HSE06 single point (10 atoms, 5×5×5 k-mesh, spin-polarised): 4.2 min on 16 vCPUs (Intel Xeon).", "Together these used 3.4 vCPU-hours."]}}